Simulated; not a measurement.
{"material": "amorphous SiO₂/largely crystalline HfO₂ with an oxide layer of 50% Mg and 50% W, at 3.6×10¹⁴ cations/cm²", "family": "thinner and thicker dipole layers between amorphous silica and largely crystalline hafnia", "design": {"dopant": "Mg", "codopant": "W", "share": 50, "cations": 4}, "added_cations_1e14_per_cm2": {"Mg": 1.81, "W": 1.81}, "method": "Learned potentials made this structure. NEP89 quenched the two films, and PET-MAD relaxed them, and then, with every mass set to 25 u, melted the middle of the stack at 5000 K, held it at 3200 K for 4.5 ps, cooled it to 1400 K in 9 ps and then to 100 K, and relaxed it. r²SCAN at 500 eV (PAW, Γ point, dipole correction) then relaxed it for up to 12 steps, towards 0.12 eV/Å. Atoms tagged 0 stayed where the potentials put them, and those tagged 2 moved as one body. The undoped stacks' and crystalline oxides' values were calculated beforehand in the DFT code, with the same PAW files. A threshold shift is the vacuum step of a blank, which is the same stack with a layer of HfO₂, less this stack's. The blank's layer has as many cations as this one. What HSE06 adds to the blank is taken from a blank with eight. No cell was tested for whether bonds still join the silica to the hafnia.", "check_against_measurements": "At this dose the method failed its check. With La, Al and Y, mean shifts from the blank were 0.165 V off, where predicting no shift gives 0.166, though the three came out in the measured order. From the stack with no layer, which wasn't the check's zero, they were 0.05 V off. The measured values were interpolated or scaled from other doses, and the other elements and quantities are unchecked at this one. Measured with Mg alone, in other stacks: −0.2 V (Ritzenthaler et al., ICICDT 2015) and −0.5 V (Sato et al., VLSI Symposium 2008), both at unknown doses. No measured shift was compared for W.", "limits": "There is no silicon channel, gate metal or fixed charge, and the layer was put at the interface by hand. The potentials have no explicit long-range electrostatics. PET-MAD's energies favour large dipoles more than r²SCAN's do, so it probably exaggerates differences between layers. The slab's free faces can set its gap. The melt's height is fixed by an assumed volume for each oxide, which the added thickness mostly repeats.", "note": "This is one small glass. Its step scatters from glass to glass by 0.6 to 1.2 V, depending on the layer, so only the mean of many is a prediction. A state's shares are as the DFT code divides it among the atoms, and another division would give other shares.", "zero_of_the_shifts": "The blank only adds HfO₂ to HfO₂, which should shift nothing, yet its vacuum step lies 0.21 ± 0.05 V from that of the stack with no layer, for an unknown cause. So the zero of these shifts is unsure by about that much, and those from the blank were mostly more negative than the measured ones.", "threshold_shift_of_all_cells_V": {"mean": -0.209, "standard_error": 0.069, "cells": 128, "mean_from_the_stack_with_no_layer": 0.004}, "r2SCAN": {"vacuum_step_hafnia_less_silica_eV": -1.272, "slab_gap_eV": 2.422, "highest_filled_state_shares": {"Si": 0.0, "O": 0.95, "Hf": 0.04, "W": 0.0, "Mg": 0.0}, "lowest_empty_state_shares": {"Si": 0.01, "O": 0.4, "Hf": 0.04, "W": 0.55, "Mg": 0.0}, "threshold_shift_V": -0.892, "largest_force_left_eV_per_angstrom": 0.117, "dopants": {"Mg": {"effective_coordination_number": 3.8, "oxygen_bond_angstrom": 1.969, "share_of_its_oxygens_on_Si": 0.89, "share_of_its_oxygens_on_Hf": 0.22}, "W": {"effective_coordination_number": 4.52, "oxygen_bond_angstrom": 1.849, "share_of_its_oxygens_on_Si": 0.2, "share_of_its_oxygens_on_Hf": 0.7}}, "Si_O_Si_bridges": 43, "oxygens_on_one_Si": 10, "O_O_bonds": 0}, "structure_from_the_learned_potentials": {"cell_angstrom": [10.5, 10.5, 28.0], "elements": "Si Si O O Si O Si O O O O O Si O O O Si O O O O Si O O Si O O O O O Si O O O O O O Si O O Si O O O Si O O O O O O Si O Si O O O Si O Si Si O Si Si Si Si Si O Si O Si O O O O Hf O Hf O O Hf O O Hf Hf Hf O Hf Hf O Hf O O O O O O O O Hf Hf O O O Hf Hf O Hf O O O O O Hf O O Hf Hf O O O Hf O O O O O Hf O O O Hf Hf O O O O Hf Hf Hf O O O O W O O O O Mg O W Mg O O O", "tags": "111011001010100101001111001110011000111011100111001000000111101000000110222122221111121121111222212122212212221121122211112111211122212211212121111111111111", "positions_angstrom": [[8.468, 9.666, 12.504], [9.152, 6.916, 11.594], [9.572, 7.614, 10.091], [8.092, 8.083, 7.795], [0.037, 1.936, 8.806], [4.777, 9.437, 13.416], [3.524, 4.917, 7.82], [3.116, 3.634, 6.876], [3.967, 7.043, 14.152], [4.098, 6.416, 5.328], [3.965, 3.209, 11.322], [0.769, 2.7, 5.899], [4.676, 8.402, 14.674], [2.774, 8.664, 6.298], [2.64, 6.227, 7.461], [7.477, 1.656, 9.934], [5.498, 5.743, 5.961], [0.024, 2.205, 10.43], [1.29, 6.825, 5.373], [4.812, 10.078, 5.892], [1.864, 8.977, 10.083], [4.31, 4.709, 10.685], [7.668, 6.356, 11.299], [2.95, 0.86, 10.442], [6.309, 0.128, 6.087], [5.06, 5.32, 7.467], [4.979, 4.667, 14.125], [3.929, 5.7, 11.899], [3.348, 4.733, 9.406], [6.863, 2.955, 7.53], [2.055, 2.389, 6.855], [5.085, 1.975, 9.239], [6.788, 8.972, 17.352], [10.346, 6.828, 7.714], [1.585, 2.335, 8.414], [8.13, 5.674, 8.808], [9.735, 10.397, 11.673], [7.683, 2.661, 11.263], [6.488, 3.159, 12.128], [6.619, 6.899, 5.904], [10.195, 1.538, 11.842], [10.171, 0.403, 8.614], [6.974, 9.733, 11.85], [3.594, 10.123, 8.328], [2.75, 7.057, 6.067], [8.326, 3.955, 10.546], [5.807, 4.961, 10.131], [4.519, 9.273, 10.71], [6.418, 1.572, 5.327], [9.166, 7.465, 5.473], [8.749, 2.052, 12.337], [3.431, 10.082, 6.721], [10.021, 4.987, 5.962], [7.791, 7.989, 6.187], [2.642, 0.963, 6.357], [6.151, 4.342, 5.353], [6.517, 0.387, 7.672], [3.711, 5.559, 13.512], [9.015, 8.166, 12.575], [3.162, 9.818, 9.866], [4.254, 1.764, 10.597], [9.66, 3.036, 7.882], [7.399, 5.203, 10.186], [9.029, 7.041, 8.634], [10.364, 6.546, 6.103], [6.956, 3.012, 5.897], [6.589, 1.735, 8.557], [8.534, 3.008, 5.5], [9.867, 3.431, 6.308], [0.856, 1.825, 12.911], [5.339, 9.9, 11.957], [7.341, 9.453, 5.634], [5.981, 7.421, 22.666], [8.373, 9.17, 20.659], [3.173, 0.42, 22.614], [6.499, 5.685, 15.552], [5.652, 2.171, 20.856], [9.79, 0.417, 21.145], [5.98, 0.421, 22.667], [3.124, 9.172, 20.657], [0.154, 3.519, 17.2], [1.121, 2.084, 18.403], [7.069, 3.748, 18.672], [3.22, 2.058, 18.503], [1.622, 2.763, 14.467], [7.124, 9.17, 22.244], [4.23, 7.518, 18.883], [8.239, 9.526, 18.653], [4.539, 7.421, 21.14], [4.501, 5.485, 16.609], [3.508, 9.284, 17.989], [3.625, 2.342, 14.452], [8.313, 9.99, 14.077], [5.652, 5.67, 20.854], [3.123, 2.172, 20.658], [0.731, 0.417, 22.67], [3.123, 5.674, 20.658], [5.028, 2.222, 17.289], [8.421, 3.922, 22.619], [8.402, 5.494, 18.56], [1.876, 5.668, 22.245], [5.98, 3.922, 22.668], [0.401, 9.169, 20.857], [4.064, 8.887, 16.076], [7.126, 5.67, 22.245], [1.876, 2.168, 22.245], [1.457, 8.904, 17.789], [7.125, 2.17, 22.245], [0.731, 3.919, 22.673], [3.172, 3.92, 22.613], [9.115, 9.617, 16.651], [7.053, 6.187, 17.319], [8.373, 2.172, 20.66], [4.328, 3.549, 15.934], [6.514, 3.679, 15.965], [3.173, 7.421, 22.616], [9.788, 7.418, 21.145], [4.54, 3.922, 21.141], [4.276, 0.345, 19.044], [9.802, 4.057, 18.998], [7.218, 0.881, 18.442], [3.556, 5.711, 18.384], [0.401, 5.669, 20.858], [8.763, 2.576, 16.975], [2.48, 3.427, 16.736], [9.308, 7.51, 18.785], [0.4, 2.169, 20.86], [10.078, 5.792, 14.369], [4.073, 3.897, 19.034], [1.703, 5.969, 17.867], [0.732, 7.418, 22.67], [1.877, 9.167, 22.244], [9.789, 3.918, 21.146], [0.169, 4.047, 15.116], [8.422, 7.421, 22.619], [8.422, 0.419, 22.617], [0.342, 7.317, 15.339], [0.351, 7.238, 17.29], [4.54, 0.422, 21.142], [0.668, 0.393, 17.374], [5.651, 9.171, 20.854], [9.825, 0.155, 18.94], [8.373, 5.673, 20.66], [6.322, 8.109, 14.975], [7.461, 9.577, 15.731], [6.751, 0.644, 15.815], [2.368, 4.769, 13.922], [10.16, 5.936, 12.349], [5.043, 1.016, 11.872], [0.079, 9.518, 9.862], [9.716, 5.496, 16.984], [7.025, 2.428, 17.512], [4.983, 2.747, 13.088], [2.66, 0.505, 17.202], [8.153, 5.854, 14.546], [0.56, 1.663, 15.852]]}, "structure_after_r2SCAN": {"cell_angstrom": [10.5, 10.5, 28.0], "elements": "Si Si O O Si O Si O O O O O Si O O O Si O O O O Si O O Si O O O O O Si O O O O O O Si O O Si O O O Si O O O O O O Si O Si O O O Si O Si Si O Si Si Si Si Si O Si O Si O O O O Hf O Hf O O Hf O O Hf Hf Hf O Hf Hf O Hf O O O O O O O O Hf Hf O O O Hf Hf O Hf O O O O O Hf O O Hf Hf O O O Hf O O O O O Hf O O O Hf Hf O O O O Hf Hf Hf O O O O W O O O O Mg O W Mg O O O", "tags": "111011001010100101001111001110011000111011100111001000000111101000000110222122221111121121111222212122212212221121122211112111211122212211212121111111111111", "positions_angstrom": [[8.469, 9.697, 12.436], [9.151, 6.941, 11.575], [9.566, 7.633, 10.077], [8.092, 8.083, 7.795], [0.036, 1.933, 8.78], [4.792, 9.531, 13.371], [3.524, 4.917, 7.82], [3.116, 3.634, 6.876], [4.031, 7.116, 14.078], [4.098, 6.416, 5.328], [3.989, 3.232, 11.304], [0.769, 2.7, 5.899], [4.708, 8.486, 14.614], [2.774, 8.664, 6.298], [2.64, 6.227, 7.461], [7.482, 1.663, 9.924], [5.498, 5.743, 5.961], [0.013, 2.21, 10.395], [1.29, 6.825, 5.373], [4.812, 10.078, 5.892], [1.857, 8.997, 10.088], [4.326, 4.726, 10.657], [7.673, 6.359, 11.288], [2.949, 0.881, 10.434], [6.309, 0.128, 6.087], [5.06, 5.32, 7.467], [5.002, 4.737, 14.037], [3.95, 5.762, 11.828], [3.343, 4.732, 9.398], [6.863, 2.955, 7.53], [2.055, 2.389, 6.855], [5.08, 1.994, 9.212], [6.788, 9.098, 17.256], [10.346, 6.828, 7.714], [1.585, 2.335, 8.414], [8.13, 5.674, 8.808], [9.75, 10.4, 11.613], [7.71, 2.67, 11.249], [6.532, 3.194, 12.123], [6.619, 6.899, 5.904], [10.211, 1.534, 11.804], [10.18, 0.402, 8.567], [6.981, 9.743, 11.764], [3.594, 10.123, 8.328], [2.75, 7.057, 6.067], [8.356, 3.961, 10.534], [5.825, 4.944, 10.107], [4.518, 9.297, 10.684], [6.418, 1.572, 5.327], [9.166, 7.465, 5.473], [8.769, 2.042, 12.312], [3.431, 10.082, 6.721], [10.021, 4.987, 5.962], [7.791, 7.989, 6.187], [2.642, 0.963, 6.357], [6.151, 4.342, 5.353], [6.517, 0.387, 7.672], [3.74, 5.638, 13.44], [8.988, 8.191, 12.549], [3.155, 9.835, 9.862], [4.252, 1.788, 10.57], [9.66, 3.036, 7.882], [7.412, 5.198, 10.183], [9.029, 7.041, 8.634], [10.364, 6.546, 6.103], [6.956, 3.012, 5.897], [6.589, 1.735, 8.557], [8.534, 3.008, 5.5], [9.867, 3.431, 6.308], [0.883, 1.836, 12.851], [5.358, 9.938, 11.902], [7.341, 9.453, 5.634], [5.976, 7.554, 22.546], [8.369, 9.303, 20.539], [3.169, 0.553, 22.494], [6.498, 5.794, 15.433], [5.647, 2.304, 20.735], [9.786, 0.55, 21.024], [5.976, 0.554, 22.547], [3.119, 9.305, 20.537], [0.159, 3.628, 17.089], [1.121, 2.185, 18.288], [7.084, 3.864, 18.557], [3.213, 2.176, 18.39], [1.642, 2.834, 14.38], [7.12, 9.303, 22.124], [4.237, 7.639, 18.783], [8.246, 9.654, 18.545], [4.534, 7.554, 21.02], [4.508, 5.584, 16.518], [3.511, 9.403, 17.91], [3.639, 2.416, 14.377], [8.301, 10.093, 13.984], [5.647, 5.803, 20.734], [3.118, 2.305, 20.537], [0.727, 0.55, 22.55], [3.118, 5.807, 20.538], [5.043, 2.336, 17.199], [8.417, 4.055, 22.498], [8.416, 5.625, 18.437], [1.872, 5.801, 22.125], [5.976, 4.055, 22.548], [0.397, 9.302, 20.737], [4.083, 8.973, 16.004], [7.121, 5.803, 22.125], [1.872, 2.302, 22.124], [1.465, 9.007, 17.686], [7.121, 2.303, 22.125], [0.726, 4.052, 22.552], [3.167, 4.054, 22.493], [9.126, 9.72, 16.536], [7.066, 6.289, 17.194], [8.368, 2.305, 20.54], [4.333, 3.652, 15.842], [6.532, 3.778, 15.856], [3.168, 7.554, 22.496], [9.784, 7.551, 21.025], [4.535, 4.055, 21.02], [4.278, 0.473, 18.934], [9.812, 4.192, 18.875], [7.233, 0.997, 18.338], [3.561, 5.836, 18.279], [0.396, 5.802, 20.738], [8.786, 2.679, 16.868], [2.475, 3.522, 16.61], [9.319, 7.624, 18.67], [0.396, 2.302, 20.74], [10.091, 5.888, 14.332], [4.059, 4.02, 18.914], [1.716, 6.073, 17.735], [0.728, 7.552, 22.549], [1.873, 9.3, 22.124], [9.784, 4.051, 21.026], [0.196, 4.13, 15.021], [8.417, 7.554, 22.499], [8.418, 0.552, 22.497], [0.375, 7.441, 15.236], [0.369, 7.354, 17.18], [4.536, 0.555, 21.022], [0.677, 0.492, 17.262], [5.646, 9.304, 20.734], [9.83, 0.274, 18.826], [8.368, 5.806, 20.54], [6.346, 8.197, 14.901], [7.465, 9.7, 15.645], [6.776, 0.783, 15.726], [2.397, 4.864, 13.86], [10.186, 5.981, 12.314], [5.077, 1.051, 11.816], [0.074, 9.516, 9.812], [9.725, 5.615, 16.844], [7.041, 2.542, 17.396], [5.021, 2.76, 13.052], [2.667, 0.609, 17.1], [8.164, 5.961, 14.457], [0.572, 1.744, 15.739]]}, "run_times": ["melt and quench of 2 cells with the learned potential PET-MAD, 64 runs (156 atoms): 2,168 to 6,032 s each on 4 vCPUs (AMD EPYC, Intel Xeon).", "r²SCAN relaxation, 128 runs (156 atoms): 76 to 901 s each on 16 vCPUs (AMD EPYC, Intel Xeon).", "HSE06 single point, 4 runs (156 atoms): 387 to 695 s each on 16 vCPUs (AMD EPYC)."]}